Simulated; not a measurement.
{"formula": "KWCl6", "space_group": "C2/c", "property": "refractive index and optical absorption", "method": {"name": "r²SCAN+U+rVV10 by independent particles, moved to HSE06's gap, without excitons, local fields, phonons or spin–orbit coupling", "program": "dft", "known_error": "We have no test on magnets, and in our tests on 54 other crystals with direct gaps over 1.2 eV, it missed the refractive index measured below the gap by 3% on average."}, "notes": ["In a magnet one shift for all transitions is crude, and those within an ion's own shell, which colour many such crystals, are missing. If p, d or f levels of W form a band edge, spin–orbit coupling mixes them, which can brighten a weak or forbidden transition, though not one that parity forbids, and can shrink the spread between polarisations.", "Spin–orbit coupling, which is left out, may change the gap and this spectrum.", "The onsets share the error of HSE06's gap. In our one test on a magnet of a 4d or 5d metal HSE06's gap was about 2 eV wider than the measured one, and in 44 magnetic insulators of 3d metals it missed by 0.7 eV on average.", "The remaining notes are on the crystal's structure and ground state.", "The magnetic orders were compared without spin–orbit coupling, which is strong on W, and can change which is lowest.", "r²SCAN+U+rVV10 can choose the wrong magnetic order, or give one to a crystal that really has none.", "A U can give moments to a compound with one d electron that really has none, as it does the metal SrVO₃, and VO₂, whose ions really pair."], "caution": "Some of these results are doubtful; see the notes after them.", "values": {"refractive_index_at_long_wavelengths": 2.14, "electronic_permittivity": 4.58, "refractive_index_at_589_nm": 2.49, "refractive_index_at_589_nm_by_polarisation": {"along b": 2.44, "at 3° from c": 2.44, "nearly perpendicular to the bc plane": 2.6}, "birefringence_at_long_wavelengths": 0.076, "birefringence_at_589_nm": 0.164, "abbe_number": null, "onset_of_direct_absorption_at_1_per_μm_eV": 1.5, "onset_above_band_gap_eV": 0.12, "onset_of_direct_absorption_at_10_per_μm_eV": 2.39, "direct_absorption_at_589_nm_per_μm": 0.57, "efficiency_of_an_ideal_solar_cell_0.5_μm_thick_by_direct_absorption_percent": 18.4}, "structure": {"cell": {"a": 11.515, "b": 6.183, "c": 11.706, "beta": 101.28}, "sites": [["K", "4e", 0, 0.082, 0.25], ["W", "4c", 0.25, 0.25, 0], ["Cl", "8f", 0.0771, 0.4017, 0.8957], ["Cl", "8f", 0.1454, 0.0644, 0.5298], ["Cl", "8f", 0.2094, 0.399, 0.1726]], "relaxed_in": "r²SCAN+U+rVV10 (U = 3 eV on W)", "starting_structure": "a calculated one from the Materials Project"}, "ground_state": {"method": "r²SCAN+U+rVV10", "program": "dft", "energy_above_hull_meV_per_atom": 0, "magnetic_order": "antiferromagnetic"}, "notes_on_the_results": {"notes": ["Every transition is moved down by 0.02 eV, which makes the least direct gap 1.38 eV, as in HSE06. That is also its band gap.", "The transition across r²SCAN+U+rVV10's least direct gap is forbidden or nearly so: its Kane energy 2|p|²/m is under 0.01 eV. The first transition at that point whose mean Kane energy is 1 eV or more lies 1.46 eV higher.", "Some polarisation reaches 1 per μm at 1.45 eV, but from 1.69 to 2.09 eV none does, and only at 2.29 eV do they all. The first polarisation lies along b and the last at 27° from a, 90° apart. In between, the strongest absorption falls back to 0.00 per μm, at 1.90 eV.", "Up to 8 eV, the mean ε₂, smoothed by 0.1 eV, has peaks of 0.31 at 1.6 eV, 4.2 at 3.1 eV and 3.8 at 6.3 eV.", "Light of 589 nm lies above the direct gap, so the index there is the real part of a complex one, which we haven't tested and which can change fast with the wavelength. The mean index rises by 0.3647 from 656 to 486 nm, for an Abbe number of 4.1, which doesn't count, since the crystal absorbs at or near those wavelengths.", "Sunlight (AM1.5G) offers 33.7 mA/cm² above the band gap of 1.38 eV, of which a film 500 nm thick on a mirror, with no reflection at its front, absorbs 18.8. With only the radiative loss of a perfect absorber with that gap, a film's efficiency would be 18.4%.", "A weaker band lies below the main absorption, and the onset at 1 per μm may be either's.", "The remaining notes are on the crystal's structure and ground state.", "The gap in r²SCAN+U+rVV10 may be too narrow, but a U on Mo or W can also open a gap in a crystal that is really a metal."]}, "run_times": {"this_property": ["HSE06 single point with band energies, 2 runs (32 atoms, 12 k-points, bands at 6 k-points, spin-polarised): 47 to 49 s each on 32 vCPUs (AMD EPYC).", "PBEsol+U single point, 2 runs (32 atoms, 4 k-points, spin-polarised): 12 to 30 s each on 4 vCPUs (Intel Xeon).", "PBEsol+U search for the lowest filling of the orbitals (32 atoms, 4 k-points, spin-polarised, light settings): 4.8 min on 4 vCPUs (Intel Xeon).", "r²SCAN+U+rVV10 single point with independent-particle optics (32 atoms, 64 k-points, 298 bands, k·p interpolation between the k-points, spin-polarised): 2.5 min on 16 vCPUs (AMD EPYC).", "r²SCAN+U+rVV10 single point with independent-particle optics (32 atoms, 64 k-points, 1 k-point for the optics, 68 empty bands, spin-polarised): 2.0 min on 16 vCPUs (Intel Xeon).", "Together these used 2.4 vCPU-hours."]}}